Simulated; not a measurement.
{"formula": "LaNiRhGe2", "space_group": "I-4m2", "property": "plasma frequency and Fermi velocity", "method": {"name": "r²SCAN", "program": "The DFT code and BoltzTraP2 26.3.1", "known_error": "In our tests on 28 metals, its plasma frequencies missed the measured ones by 13% in the median and were mostly too high, most of all in the magnets Fe and FeSn, at 1.7 and 2.6 times the measured."}, "notes": ["BoltzTraP2 interpolated the bands from 210 irreducible k-points. The sums over the Fermi surface are at 300 K, without spin–orbit coupling. The plasma frequency is Drude's, unscreened. All electrons are taken to have one mean free path λ, which isn't calculated. Correlations that make electrons heavier are left out.", "These are the figures of the magnetic order that is given, and can change much with that order.", "The remaining notes are on the crystal's structure and ground state.", "r²SCAN can give a metal moments that are too large, or that the real one lacks, and can choose the wrong order."], "caution": "The crystal's structure or ground state is in some doubt; see the notes after the results.", "values": {"plasma_frequency_eV": 4.28, "rms_fermi_velocity_1e5_m_per_s": 4.98, "resistivity_times_mean_free_path_1e-16_ohm_m2": 14.4, "lowest_plasma_frequency_eV": 3.68, "highest_plasma_frequency_eV": 5.3, "resistivity_times_mean_free_path_along_best_axis_1e-16_ohm_m2": 10.3, "resistivity_times_mean_free_path_along_worst_axis_1e-16_ohm_m2": 18.1, "spin_polarisation_of_current_percent": 21}, "structure": {"cell": {"a": 4.188, "c": 10.356}, "sites": [["La", "2a", 0, 0, 0], ["Ni", "2c", 0, 0.5, 0.25], ["Rh", "2d", 0, 0.5, 0.75], ["Ge", "4e", 0, 0, 0.3705]], "relaxed_in": "r²SCAN", "starting_structure": "a calculated one from the Alexandria database"}, "ground_state": {"method": "r²SCAN", "program": "dft", "energy_above_hull_meV_per_atom": 74, "magnetic_order": "ferromagnetic"}, "notes_on_the_results": {"notes": ["The plasma frequency is 3.68 eV in the ab plane and 5.30 along c, with a root mean square of 4.28.", "The resistivity times λ is 18.1 × 10⁻¹⁶ Ω m² in the ab plane and 10.3 along c, with a harmonic mean of 14.4.", "The mean plasma frequency is 3.34 eV for the majority spin and 2.69 eV for the minority spin, which add in squares. In these sums the two spins have 0.30 and 0.21 states per eV and atom, with root-mean-square velocities of 5.05 and 4.88 × 10⁵ m/s. With one relaxation time, the current's spin polarisation is 21%, in favour of the majority spin.", "The remaining notes are on the crystal's structure and ground state.", "The crystal lies 74 meV per atom above another structure of this formula, one built by analogy with a form of LaNiRhSn₂, in space group P4/nmm."]}, "run_times": {"this_property": ["r²SCAN single point with band energies (5 atoms, 972 k-points, bands at 89 k-points, spin-polarised): 66 s on 4 vCPUs (Intel Xeon).", "r²SCAN single point with band energies, 2 runs (5 atoms, 972 k-points, spin-polarised): 20 s (bands at 320 k-points) and 29 s (bands at 210 k-points) on 16 vCPUs (Intel Xeon).", "BoltzTraP2, band interpolation and Boltzmann transport, 2 runs (5 atoms, 8 bands): 9 s (210 irreducible k-points) and 11 s (89 irreducible k-points) on 4 vCPUs (Intel Xeon).", "Together these used 19 vCPU-minutes."]}}